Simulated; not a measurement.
{"formula": "Ni(OH)2", "space_group": "Cm", "property": "effective masses", "method": {"name": "r²SCAN+U without spin–orbit coupling or phonons, as the bare bands' conductivity masses, averaged over each edge's carriers at 300 K", "program": "The DFT code and BoltzTraP2 26.3.1", "known_error": "We have no test on magnets, whose masses depend strongly on the functional and the U."}, "notes": ["A carrier's mass is the harmonic mean over directions.", "The distance to the next band is the least at one k-point, among the states within 0.1 eV of the edge.", "The moments are held in their order, which a real crystal may have lost at 300 K. Another order, even of nearly the same energy, can halve or double a heavy mass.", "These masses can depend strongly on the U, and with the same U two codes differed by a quarter in one of our tests. Real carriers in such a crystal may hop as small polarons, which are left out.", "Coordinates of k are in the reciprocal axes of the conventional cell.", "The remaining notes are on the crystal's structure and ground state.", "In our tests on oxides of divalent Mn or Ni, the gap in r²SCAN with a U was mostly too narrow, by up to 1.8 eV.", "r²SCAN+U can choose the wrong magnetic order, or give one to a crystal that really has none."], "values": {"electron_mass_mₑ": 0.51, "electron_masses_by_direction_mₑ": {"at 11° from the normal to the bc plane": 0.49, "at 11° from c": 0.51, "along b": 0.54}, "electron_density_of_states_mass_mₑ": 0.51, "effective_density_of_conduction_states_at_300_K_per_cm3": 9e+18, "conduction_bottom_at": "Γ", "distance_to_the_next_conduction_band_of_its_spin_eV": 0.4, "hole_mass_mₑ": 2.5, "hole_masses_by_direction_mₑ": {"at 4° from c": 1.2, "along b": 3.2, "at 4° from the normal to the bc plane": 9.8}, "hole_density_of_states_mass_mₑ": 4.5, "effective_density_of_valence_states_at_300_K_per_cm3": 2.4e+20, "valence_top_at": "zone-boundary point k = (0, 1, 0)", "distance_to_the_next_valence_band_of_its_spin_eV": 0.15}, "structure": {"cell": {"a": 5.966, "b": 9.598, "c": 3.022, "beta": 119.68}, "sites": [["Ni", "4b", 0, 0.1432, 0], ["O", "2a", 0.1279, 0, 0.6185], ["O", "2a", 0.6886, 0, 0.6672], ["O", "4b", 0.3578, 0.2373, 0.3606], ["H", "2a", 0.3136, 0, 0.782], ["H", "2a", 0.6674, 0, 0.328], ["H", "4b", 0.4749, 0.1576, 0.4802]], "relaxed_in": "r²SCAN+U (U = 2.4 eV on Ni)", "starting_structure": "a calculated one from the Open Quantum Materials Database"}, "ground_state": {"method": "r²SCAN+U", "program": "dft", "energy_above_hull_meV_per_atom": 0, "magnetic_order": "antiferromagnetic"}, "run_times": {"this_property": ["r²SCAN+U single point with band energies, 4 runs (10 atoms, 504 k-points, spin-polarised): from 13 s (bands at 320 k-points) to 51 s (bands at 308 k-points) on 16 vCPUs, summing to 1.8 min.", "BoltzTraP2, band interpolation and Boltzmann transport (10 atoms, 8 bands, 656 irreducible k-points): 9 s on 4 vCPUs (AMD EPYC).", "Together these used 30 vCPU-minutes."]}}